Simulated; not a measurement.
{"formula": "C16H18CdN12O2S2", "space_group": "P-1", "property": "effective masses", "method": {"name": "r²SCAN+rVV10 without spin–orbit coupling or phonons, as the bare bands' conductivity masses, averaged over each edge's carriers at 300 K", "program": "The DFT code and BoltzTraP2 26.3.1"}, "notes": ["A carrier's mass is the harmonic mean over directions.", "The distance to the next band is the least at one k-point, among the states within 0.1 eV of the edge.", "A density-of-states mass gives the effective density of states at 300 K, and can lie under the conductivity mass where a band isn't parabolic.", "Values are capped at 50 mₑ. A heavier mass is only rough, and the interpolation's noise can make it far too light.", "Coordinates of k are in the reciprocal axes of the conventional cell.", "The remaining notes are on the crystal's structure and ground state.", "In a crystal of molecules, the gap in r²SCAN+rVV10 was typically 35 to 45% narrower than by G₀W₀ in our tests."], "structure": {"cell": {"a": 7.255, "b": 7.486, "c": 11.144, "alpha": 106.61, "beta": 94.55, "gamma": 110.99}, "sites": [["Cd", "1a", 0, 0, 0], ["C", "2i", 0.1308, 0.9982, 0.2855], ["C", "2i", 0.1781, 0.644, 0.9042], ["C", "2i", 0.184, 0.8713, 0.5115], ["C", "2i", 0.2501, 0.8318, 0.6186], ["C", "2i", 0.2629, 0.3142, 0.4053], ["C", "2i", 0.2825, 0.0671, 0.5112], ["C", "2i", 0.4048, 0.9821, 0.7151], ["C", "2i", 0.4964, 0.1757, 0.7029], ["O", "2i", 0.3123, 0.2243, 0.9811], ["N", "2i", 0.112, 0.1073, 0.2158], ["N", "2i", 0.1173, 0.7448, 0.9783], ["N", "2i", 0.1948, 0.3078, 0.2914], ["N", "2i", 0.226, 0.1226, 0.4063], ["N", "2i", 0.3468, 0.6719, 0.2086], ["N", "2i", 0.432, 0.2164, 0.6011], ["H", "2i", 0.0629, 0.7561, 0.434], ["H", "2i", 0.0809, 0.835, 0.2524], ["H", "2i", 0.1784, 0.683, 0.6271], ["H", "2i", 0.3026, 0.3138, 0.9344], ["H", "2i", 0.278, 0.5397, 0.2261], ["H", "2i", 0.2872, 0.6947, 0.1323], ["H", "2i", 0.3356, 0.4487, 0.4884], ["H", "2i", 0.4196, 0.3105, 0.0563], ["H", "2i", 0.4559, 0.9544, 0.7994], ["S", "2i", 0.2676, 0.5048, 0.8054]], "relaxed_in": "r²SCAN+rVV10", "starting_structure": "a measured one from the Crystallography Open Database"}, "values": {"electron_mass_mₑ": 16, "electron_masses_by_direction_mₑ": {"at 18° from b": 11, "at 25° from a": 15, "at 4° from [111]": 26}, "electron_density_of_states_mass_mₑ": 12, "effective_density_of_conduction_states_at_300_K_per_cm3": 1.1e+21, "conduction_bottom_at": "near k = (0.26, −0.4, 0.6)", "distance_to_the_next_conduction_band_eV": 0.02, "hole_mass_mₑ": 28, "hole_masses_by_direction_mₑ": {"at 7° from [1−1−1]": 15, "at 21° from [111]": 30, "at 27° from [01−1]": "over 50"}, "hole_density_of_states_mass_mₑ": 13, "effective_density_of_valence_states_at_300_K_per_cm3": 1.2e+21, "valence_top_at": "zone-boundary point k = (0.5, 0, 0)", "distance_to_the_next_valence_band_eV": 0.02}, "ground_state": {"method": "r²SCAN+rVV10", "program": "dft", "energy_above_hull_meV_per_atom": 199, "magnetic_order": "none"}, "notes_on_the_results": {"notes": ["Holes, whose edge lies at the zone-boundary point k = (0.5, 0, 0): 15.3 mₑ at 7° from [1−1−1], 30.4 at 21° from [111] and 120 at 27° from [01−1], with a harmonic mean of 28.1. Their density-of-states mass, with all bands and valleys, is 13.4 mₑ. At the edge's own wavevector, the next band lies 0.14 eV lower. Among the states within 0.1 eV of the edge, that vertical distance falls to about 0.02 eV.", "The remaining notes are on the crystal's structure and ground state.", "Its volume ends 6% smaller than in the measured structure from which it began. The calculation leaves out thermal and zero-point expansion."], "on_the_method": {"known_error": "We have no test on crystals of molecules or on bands as narrow as its electrons' and holes', whose masses depend strongly on the functional, and whose real carriers often hop as small polarons."}}, "run_times": {"this_property": ["r²SCAN+rVV10 single point with band energies, 5 runs (51 atoms, 18 k-points): from 5 s (bands at 1 k-point) to 46 s (bands at 320 k-points) on 16 vCPUs (AMD EPYC), summing to 1.9 min.", "BoltzTraP2, band interpolation and Boltzmann transport (51 atoms, 4 bands, 160 irreducible k-points): 3 s on 4 vCPUs (Intel Xeon).", "Together these used 30 vCPU-minutes."]}}